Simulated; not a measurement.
{"formula": "Pr3Au3Sb4", "space_group": "I-43d", "property": "orbital make-up of the electronic states", "method": {"name": "r²SCAN+rVV10, with Löwdin's projections of the states", "program": "our DFT code", "known_error": "In our tests on 61 crystals, our DFT code and VASP agreed within 0.05 eV on a centre and 1 point on a share nine times in ten, but another choice of orbitals often changes a share by 10 to 60% of itself, and typically moves a centre by 0.1 eV, or by 0.3 for an early metal's d and 0.7 for a metal's p."}, "notes": ["Our DFT code projects the states on free atoms' orbitals, made orthogonal by Löwdin's method, and our own script averages over energy, so counts and shares are approximate.", "A shell's centre is the mean energy of the middle 80% of its filled states, over all its element's atoms, and its marks are the means around their 10% and 90% points. Its count includes its share of the bonds, so a formally empty shell has one too.", "Energies are from the valence-band top, and states are counted down to −12 eV, or −17 for Pr 5d, Sb 5s and Sb 5p. A shell may have gaps between its marks, so its centre is a mean and needn't be a level. Weight in a distant band can pull a mark far out, and the centre too.", "The shares of the highest filled and the lowest empty state are means over any states that are degenerate with them. Those within 0.3 eV can differ, since a flatter band nearby can outweigh that state.", "The rest of the states lies in shells that aren't named, such as most elements' outer s, or in no orbital, as between the atoms. Most metals' empty p shells aren't projected on, so their neighbours' counts and shares take in part of that weight.", "The d shell of Pr is wide enough to take in part of the neighbours' states, so its weight in the filled states can be too high.", "These states are calculated without spin–orbit coupling, which would split Au 5d and Sb 5p.", "The remaining notes are on the crystal's structure and ground state.", "Pr is calculated as trivalent, with its 4f electrons held in the core, so their moment and levels are left out. Its PAW file is pslibrary's, regenerated with an added f projector that was set by agreement with VASP.", "Without spin–orbit coupling, a narrow gap in r²SCAN+rVV10 of a compound of Sb, Te, Hg or Tl can be too wide as well as too narrow.", "With spin–orbit coupling a gap in r²SCAN+rVV10 is usually too narrow, so it needn't be nearer the real one than the gap without.", "The ground state's values with spin–orbit coupling are our DFT code's without it, plus the changes that VASP finds in r²SCAN, since our DFT code can't add it with our PAW files that hold 4f electrons in the core."], "caution": "The crystal's structure or ground state is in some doubt; see the notes after the results.", "structure": {"cell": {"a": 10.079}, "sites": [["Pr", "12a", 0.375, 0, 0.25], ["Au", "12b", 0.875, 0, 0.25], ["Sb", "16c", 0.0852, 0.0852, 0.0852]], "relaxed_in": "r²SCAN+rVV10", "starting_structure": "a calculated one from the Materials Project"}, "values": {"filled_shells": {"Pr 5d": {"electrons_per_atom": 2.2, "centre_eV": -2.5, "lower_mark_eV": null, "upper_mark_eV": -0.4}, "Au 5d": {"electrons_per_atom": 9.6, "centre_eV": -5.02, "lower_mark_eV": -5.7, "upper_mark_eV": -3.6}, "Sb 5s": {"electrons_per_atom": 1.6, "centre_eV": -9.11, "lower_mark_eV": -10.3, "upper_mark_eV": -3.8}, "Sb 5p": {"electrons_per_atom": 3.7, "centre_eV": -2.44, "lower_mark_eV": -5.7, "upper_mark_eV": -0.4}}, "shares_within_0.3_eV_of_the_valence_band_top_percent": {"Sb 5p": 59, "Pr 5d": 27, "Au 5d": 6, "Sb 5s": 1, "the rest": 8}, "shares_within_0.3_eV_of_the_conduction_band_bottom_percent": {"Pr 5d": 48, "Sb 5p": 25, "Au 5d": 9, "Sb 5s": 3, "the rest": 16}, "shares_of_the_highest_filled_state_percent": {"Sb 5p": 61, "Pr 5d": 26, "Au 5d": 3, "Sb 5s": 1, "the rest": 8}, "shares_of_the_lowest_empty_state_percent": {"Pr 5d": 52, "Sb 5p": 23, "Au 5d": 11, "the rest": 14}}, "ground_state": {"method": "r²SCAN+rVV10", "program": "our DFT code", "energy_above_hull_meV_per_atom": 0, "magnetic_order_without_4f_moments": "none"}, "notes_on_the_results": {"notes": ["Part of Pr 5d lies far down, among the s bands, which pull its lower mark down to −7.3 eV, so that isn't given as a value.", "The remaining notes are on the crystal's structure and ground state.", "The ground state's band edges weren't searched for again with spin–orbit coupling, so its gap with that may be too wide."]}, "run_times": {"this_property": ["Our DFT code, r²SCAN+rVV10 single point with density of states (20 atoms, 4×4×4 k-mesh, 8×8×8 k-mesh for the density of states): 61 s on 16 vCPUs (AMD EPYC)."]}}